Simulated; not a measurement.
{"formula": "HfAgAu", "space_group": "P4/mmm", "property": "plasma frequency and Fermi velocity", "method": {"name": "r²SCAN", "program": "The DFT code and BoltzTraP2 26.3.1", "known_error": "In our tests on 28 metals, its plasma frequencies missed the measured ones by 13% in the median and were mostly too high, most of all in the magnets Fe and FeSn, at 1.7 and 2.6 times the measured."}, "notes": ["BoltzTraP2 interpolated the bands from 630 irreducible k-points. The sums over the Fermi surface are at 300 K, without spin–orbit coupling. The plasma frequency is Drude's, unscreened. All electrons are taken to have one mean free path λ, which isn't calculated. Correlations that make electrons heavier are left out.", "These are the figures of the magnetic order that is given, and can change much with that order."], "caution": "The crystal's structure or ground state is in some doubt; see the notes after the results.", "structure": {"cell": {"a": 3.535, "c": 8.809}, "sites": [["Hf", "1a", 0, 0, 0], ["Hf", "1d", 0.5, 0.5, 0.5], ["Ag", "2g", 0, 0, 0.331], ["Au", "2h", 0.5, 0.5, 0.1695]], "relaxed_in": "r²SCAN", "starting_structure": "a calculated one from the Open Quantum Materials Database"}, "values": {"plasma_frequency_eV": 2.8, "rms_fermi_velocity_1e5_m_per_s": 4.25, "resistivity_times_mean_free_path_1e-16_ohm_m2": 30.0, "lowest_plasma_frequency_eV": 1.48, "highest_plasma_frequency_eV": 3.27, "resistivity_times_mean_free_path_along_best_axis_1e-16_ohm_m2": 22.4, "resistivity_times_mean_free_path_along_worst_axis_1e-16_ohm_m2": 93.3, "spin_polarisation_of_current_percent": -26}, "ground_state": {"method": "r²SCAN", "program": "dft", "energy_above_hull_meV_per_atom": 82, "magnetic_order": "ferrimagnetic", "kind_of_order_is_decided_in_this_method": false}, "notes_on_the_results": {"notes": ["The plasma frequency is 3.27 eV in the ab plane and 1.48 along c, with a root mean square of 2.80.", "The resistivity times λ is 22.4 × 10⁻¹⁶ Ω m² in the ab plane and 93.3 along c, with a harmonic mean of 30.0.", "The mean plasma frequency is 1.70 eV for the majority spin and 2.23 eV for the minority spin, which add in squares. In these sums the two spins have 0.18 and 0.13 states per eV and atom, with root-mean-square velocities of 3.36 and 5.27 × 10⁵ m/s. With one relaxation time, the current's spin polarisation is 26%, in favour of the minority spin.", "The remaining notes are on the crystal's structure and ground state.", "The magnetic order is undecided, since the lowest states are too close to rank with confidence. DFT often gives a metal weak moments that the real one lacks, so this one's may not be real."]}, "run_times": {"this_property": ["r²SCAN single point with band energies, 8 runs (12 atoms, 392 k-points, spin-polarised): from 48 s (bands at 112 k-points) to 2.4 min (bands at 320 k-points) on 16 vCPUs (Intel Xeon), summing to 12 min.", "BoltzTraP2, band interpolation and Boltzmann transport, 4 runs (12 atoms): from 5 s (16 bands, 112 irreducible k-points) to 7 s (16 bands, 630 irreducible k-points) on 4 vCPUs (AMD EPYC), summing to 24 s.", "Together these used 3.3 vCPU-hours."]}}